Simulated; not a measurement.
{"formula": "K2TlSnCl5", "space_group": "Cmc2_1", "property": "relaxed structure and formation energy", "method": {"name": "r²SCAN+rVV10", "program": "our DFT code"}, "notes": ["A learned potential took the relaxation's first steps, and DFT finished it. No distortion of lower symmetry was looked for, except any that an order of spins or orbitals brings, so the crystal may be unstable against one.", "The values with spin–orbit coupling rest on a further run, with no atom moved. All the others leave it out. In our tests on six compounds, our DFT code and VASP differed by 0.01 eV per atom on average in the coupling's effect on the formation energy.", "The hull is built from a list of measured and predicted phases of these elements, in the same method. Most of those were relaxed by a learned potential and then loosely by DFT, which in a few left the potential's cell as it was.", "Without spin–orbit coupling, which lowers free atoms of Tl, Pb, Bi and Po, the cohesive energy is too high.", "A label such as K1 counts that element's sites, in the structure's order.", "The formation energy is relative to bcc K, hcp Tl, grey Sn and Cl₂ molecules.", "Our list of phases has no other structure of this formula, so none was compared.", "Without spin–orbit coupling, the gap in r²SCAN+rVV10 of a halide of Tl or Pb is typically about 10% too narrow.", "With spin–orbit coupling a gap in r²SCAN+rVV10 is usually too narrow, so it needn't be nearer the real one than the gap without."], "caution": "Some of these results are doubtful; see the notes after them.", "structure": {"cell": {"a": 5.231, "b": 17.493, "c": 11.444}, "sites": [["K", "4a", 0, 0.1118, 0], ["K", "4a", 0, 0.1388, 0.3757], ["Tl", "4a", 0, 0.2152, 0.676], ["Sn", "4a", 0, 0.4555, 0.2222], ["Cl", "4a", 0, 0.0148, 0.7331], ["Cl", "4a", 0, 0.2891, 0.0168], ["Cl", "4a", 0, 0.3187, 0.346], ["Cl", "4a", 0, 0.3788, 0.6823], ["Cl", "4a", 0, 0.4927, 0.9324]], "relaxed_in": "r²SCAN+rVV10", "before_relaxation": {"source": "a calculated one from the Alexandria database", "space_group": "Cmc2_1", "cell": {"a": 4.789, "b": 17.795, "c": 14.519}, "sites": [["K", "4a", 0, 0.1127, 0], ["K", "4a", 0, 0.1581, 0.4516], ["Tl", "4a", 0, 0.2274, 0.7151], ["Sn", "4a", 0, 0.4722, 0.23], ["Cl", "4a", 0, 0.0494, 0.6313], ["Cl", "4a", 0, 0.2797, 0.0735], ["Cl", "4a", 0, 0.3237, 0.3635], ["Cl", "4a", 0, 0.3965, 0.6497], ["Cl", "4a", 0, 0.4569, 0.8919]]}}, "values": {"formation_energy_eV_per_atom": -1.648, "energy_above_hull_meV_per_atom": 58, "cohesive_energy_eV_per_atom": 3.23, "band_gap_eV": 2.99, "gap_is_direct": false, "least_direct_gap_eV": 3.0, "density_g_per_cm3": 3.67, "volume_Å3_per_atom": 29.09, "magnetic_order": "none", "formation_energy_with_spin_orbit_eV_per_atom": -1.626, "band_gap_with_spin_orbit_eV": 2.84, "least_direct_gap_with_spin_orbit_eV": 2.86, "dimensions_of_bonding": 3, "is_polar": true, "nearest_neighbours_Å": {"Sn–Cl": 2.57, "Tl–Cl": 2.86, "K–Cl": 3.11}, "neighbours": {"K1": "9 Cl at 3.11 to 3.49 Å", "K2": "8 Cl at 3.14 to 3.54 Å and 1 Tl at 3.69 Å", "Tl": "6 Cl at 2.86 to 3.57 Å and 1 K at 3.69 Å [TlCl₆ octahedron, uneven bonds, angles 72 to 110°; 2 more Cl at 4.11 to 4.19 Å]", "Sn": "5 Cl at 2.57 to 2.93 Å [1 more Cl at 3.38 Å]", "Cl1": "2 Sn at 2.67 Å (157° apart) and 3 K (1 at 3.14, 1 at 3.47 and 1 at 3.49 Å)", "Cl2": "3 K (1 at 3.11 and 2 at 3.32 Å) and 2 Tl at 3.19 Å", "Cl3": "1 Sn at 2.78 Å, 3 K (1 at 3.17 and 2 at 3.38 Å) and 2 Tl at 3.31 Å", "Cl4": "1 Tl at 2.86 Å, 1 Sn at 2.93 Å (Tl–Cl–Sn 173°) and 4 K (2 at 3.35 and 2 at 3.44 Å)", "Cl5": "1 Sn at 2.57 Å and 4 K (2 at 3.43 and 2 at 3.54 Å)"}, "lowest_mixture_of_other_formulas": [{"formula": "K2SnCl4", "space_group": "Cc", "share_of_atoms": 0.778, "formation_energy_eV_per_atom": -1.847, "structure_is_by_analogy": true}, {"formula": "TlCl", "space_group": "Pm-3m", "share_of_atoms": 0.222, "formation_energy_eV_per_atom": -1.214, "structure_is_from": "the Materials Project"}], "energy_above_that_mixture_meV_per_atom": 58}, "notes_on_the_results": {"notes": ["The crystal's relaxation moved far from the starting structure.", "Through its 6 Cl, Tl shares edges with 2 Tl and 2 Sn, and a corner with 1 Sn. Through its 5 Cl, Sn shares edges with 2 Tl, and corners with 1 Tl and 2 Sn (Sn–Cl–Sn 157°). That count leaves out K.", "No moments survive from a start with parallel spins.", "The band gap is indirect, from the zone-boundary point k = (0.5, 0.5, 0) to a point near k = (0.45, 1, 0). At their nearest, the two edges' k-points lie 0.19 Å⁻¹ apart. The least direct gap lies at a point near k = (0.53, 0, 0). Here k is in the reciprocal axes of the conventional cell."], "on_the_method": {"known_error": "On compounds with a large volume per atom in our tests, it missed measured formation enthalpies by 0.06 eV per atom and volumes by 1.7% on average. Its competing phases and elements may have used any of our builds. Put on one zero, their energies agreed within 0.13 meV per atom in nine of ten, but about one magnetic run in fifty ended in another state."}}, "run_times": {"relaxation_and_ground_state": ["The learned potential PET-MAD, first guess at the structure, which DFT may not use (18 atoms): 11 s on 4 vCPUs (AMD EPYC).", "Our DFT code, r²SCAN+rVV10 single point, 2 runs (18 atoms): 15 s (12 k-points) and 55 s (20 k-points, spin-polarised) on 4 vCPUs (Intel Xeon).", "Our DFT code, r²SCAN+rVV10 single point (18 atoms, 96 k-points): 15 s on 16 vCPUs (Intel Xeon).", "Our DFT code, r²SCAN+rVV10 relaxation, 2 runs (18 atoms): 30 s (24 k-points, 5 steps) and 49 s (20 k-points, 16 steps) on 16 vCPUs (Intel Xeon).", "Our DFT code, r²SCAN+rVV10 single point with band energies, 3 runs (18 atoms, 24 k-points): from 11 s (bands at 34 k-points) to 27 s (bands at 49 k-points) on 16 vCPUs (Intel Xeon), summing to 57 s.", "Our DFT code, r²SCAN+rVV10+SOC single point with band energies, 2 runs (18 atoms, 12 k-points): 28 s (bands at 13 k-points) and 80 s (with a search for the band edges over many further k-points) on 16 vCPUs (Intel Xeon).", "Together these used 74 vCPU-minutes."]}}